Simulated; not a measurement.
{"formula": "La3Cu2In7", "space_group": "R-3m", "property": "plasma frequency and Fermi velocity", "method": {"name": "r²SCAN", "program": "The DFT code and BoltzTraP2 26.3.1", "known_error": "In our tests on 28 metals, its plasma frequencies missed the measured ones by 13% in the median and were mostly too high, most of all in the magnets Fe and FeSn, at 1.7 and 2.6 times the measured."}, "notes": ["BoltzTraP2 interpolated the bands from 213 irreducible k-points. The sums over the Fermi surface are at 300 K, without spin–orbit coupling. The plasma frequency is Drude's, unscreened. All electrons are taken to have one mean free path λ, which isn't calculated. Correlations that make electrons heavier are left out."], "caution": "The crystal's structure or ground state is in some doubt; see the notes after the results.", "structure": {"cell": {"a": 6.073, "c": 27.413}, "sites": [["La", "3a", 0, 0, 0], ["La", "6c", 0, 0, 0.1414], ["Cu", "6c", 0, 0, 0.3361], ["In", "3b", 0, 0, 0.5], ["In", "18h", 0.1628, 0.8372, 0.258]], "relaxed_in": "r²SCAN", "starting_structure": "a calculated one from the Alexandria database"}, "values": {"plasma_frequency_eV": 3.35, "rms_fermi_velocity_1e5_m_per_s": 4.81, "resistivity_times_mean_free_path_1e-16_ohm_m2": 23.7, "lowest_plasma_frequency_eV": 3.03, "highest_plasma_frequency_eV": 3.49, "resistivity_times_mean_free_path_along_best_axis_1e-16_ohm_m2": 22.3, "resistivity_times_mean_free_path_along_worst_axis_1e-16_ohm_m2": 27.3}, "ground_state": {"method": "r²SCAN", "program": "dft", "energy_above_hull_meV_per_atom": 50, "magnetic_order": "none"}, "notes_on_the_results": {"notes": ["The plasma frequency is 3.49 eV in the ab plane and 3.03 along c, with a root mean square of 3.35. On their own k-mesh, these sums have 0.45 states per eV and atom at the Fermi level.", "The resistivity times λ is 22.3 × 10⁻¹⁶ Ω m² in the ab plane and 27.3 along c, with a harmonic mean of 23.7.", "The remaining notes are on the crystal's structure and ground state.", "Another structure of this formula, one from Alexandria in space group Cmmm, lies 22 meV per atom below the crystal."]}, "run_times": {"this_property": ["r²SCAN single point with band energies, 5 runs (12 atoms, 196 k-points): from 13 s (bands at 35 k-points) to 54 s (bands at 320 k-points) on 16 vCPUs (Intel Xeon), summing to 2.8 min.", "BoltzTraP2, band interpolation and Boltzmann transport, 3 runs (12 atoms, 7 bands): from 3 s (35 irreducible k-points) to 6 s (213 irreducible k-points) on 4 vCPUs (AMD EPYC), summing to 13 s.", "Together these used 45 vCPU-minutes."]}}